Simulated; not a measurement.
{"formula": "Zr4Ti2In3N3", "space_group": "C2/c", "property": "orbital make-up of the electronic states", "method": {"name": "r²SCAN, with Löwdin's projections of the states", "program": "our DFT code", "known_error": "In our tests on 61 crystals, our DFT code and VASP agreed within 0.05 eV on a centre and 1 point on a share nine times in ten, but another choice of orbitals often changes a share by 10 to 60% of itself, and typically moves a centre by 0.1 eV, or by 0.3 for an early metal's d and 0.7 for a metal's p."}, "notes": ["Our DFT code projects the states on free atoms' orbitals, made orthogonal by Löwdin's method, and our own script averages over energy, so counts and shares are approximate.", "A shell's centre is the mean energy of the middle 80% of its filled states, over all its element's atoms, and its marks are the means around their 10% and 90% points. Its count includes its share of the bonds, so a formally empty shell has one too.", "What a shell has below the lowest energy that is counted, as in the 2s bands of N, O and F, is left out, so its count can be short.", "Energies are from the Fermi level, and states are counted down to −12 eV, or −17 for In 5s. A shell may have gaps between its marks, so its centre is a mean and needn't be a level. Weight in a distant band can pull a mark far out, and the centre too.", "Densities of states are of both spins, and are converged to about 5%, except beside narrow peaks and in dips. Those at the Fermi level are averaged over about 0.1 eV, so beside a steep edge they take in its tail.", "The rest of the states lies in shells that aren't named, such as most elements' outer s, or in no orbital, as between the atoms. Most metals' empty p shells aren't projected on, so their neighbours' counts and shares take in part of that weight.", "These states are calculated without spin–orbit coupling, which would split In 5p."], "structure": {"cell": {"a": 9.662, "b": 5.579, "c": 14.979, "beta": 102.46}, "sites": [["Zr", "8f", 0.1123, 0.0816, 0.0856], ["Zr", "8f", 0.2204, 0.0842, 0.4144], ["Ti", "8f", 0.0585, 0.416, 0.9237], ["In", "4e", 0, 0.8984, 0.25], ["In", "8f", 0.1576, 0.4252, 0.2491], ["N", "4c", 0.25, 0.25, 0], ["N", "8f", 0.0801, 0.259, 0.5]], "relaxed_in": "r²SCAN", "starting_structure": "a calculated one from the Open Quantum Materials Database"}, "values": {"filled_shells": {"Zr 4d": {"electrons_per_atom": 2.8, "centre_eV": -2.85, "lower_mark_eV": -6.1, "upper_mark_eV": -0.5}, "Ti 3d": {"electrons_per_atom": 2.7, "centre_eV": -2.33, "lower_mark_eV": -5.7, "upper_mark_eV": -0.3}, "In 5s": {"electrons_per_atom": 1.1, "centre_eV": -5.82, "lower_mark_eV": -8.7, "upper_mark_eV": -2.5}, "In 5p": {"electrons_per_atom": 2.2, "centre_eV": -2.96, "lower_mark_eV": -7.0, "upper_mark_eV": -1.2}, "N 2p": {"electrons_per_atom": 4.1, "centre_eV": -5.48, "lower_mark_eV": -6.4, "upper_mark_eV": -4.6}}, "states_at_the_fermi_level_per_eV_per_atom": 0.44, "mean_states_per_eV_per_atom_in_ranges_from_the_fermi_level": {"−1.5 to 0 eV": 0.41, "−0.3 to 0 eV": 0.42, "0 to 0.3 eV": 0.43, "0 to 1.5 eV": 0.61}, "shares_at_the_fermi_level_percent": {"Zr 4d": 46, "Ti 3d": 37, "In 5p": 9, "N 2p": 3, "In 5s": 1, "the rest": 5}, "states_at_the_fermi_level_per_eV_per_atom_of_its_element": {"Zr 4d": 0.61, "Ti 3d": 0.98, "In 5s": 0.012, "In 5p": 0.16, "N 2p": 0.047}}, "ground_state": {"method": "r²SCAN", "program": "our DFT code", "energy_above_hull_meV_per_atom": 24, "magnetic_order": "none"}, "notes_on_the_results": {"notes": ["Within 1.5 eV of the Fermi level the density of states, per eV and atom and averaged over about 0.1 eV, is highest (0.88) at +1.45 eV. Within 1.5 eV of the Fermi level it is lowest (0.27) at −0.70 eV."]}, "run_times": {"this_property": ["Our DFT code, r²SCAN single point with density of states (24 atoms, 8×8×8 k-mesh, 14×14×14 k-mesh for the density of states): 8.8 min on 16 vCPUs (Intel Xeon)."]}}